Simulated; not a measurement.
{"formula": "BiMnSn2Se5", "space_group": "Cmc2_1", "property": "band gap", "method": {"name": "HSE06, without phonons or spin–orbit coupling", "program": "dft", "known_error": "In our tests HSE06 left no gap in two magnets that are measured to have one of about 1 eV or more."}, "notes": ["The calculation keeps the crystal's symmetry, so it could miss a gap that needs orbitals or charges to order, or atoms to pair.", "The remaining notes are on the crystal's structure and ground state.", "Without a U, r²SCAN+rVV10 can turn an insulating sulfide or selenide with moments into a metal, as r²SCAN did GaV₄S₈ in our tests, though most such metals had no gap in HSE06 either.", "r²SCAN+rVV10 can give a metal moments that are too large, or that the real one lacks, and can choose the wrong order."], "structure": {"cell": {"a": 4.079, "b": 18.445, "c": 12.831}, "sites": [["Bi", "4a", 0, 0.2032, 0], ["Mn", "4a", 0, 0.431, 0.3331], ["Sn", "4a", 0, 0.09, 0.3092], ["Sn", "4a", 0, 0.1434, 0.6547], ["Se", "4a", 0, 0.0321, 0.9369], ["Se", "4a", 0, 0.2895, 0.659], ["Se", "4a", 0, 0.2987, 0.3356], ["Se", "4a", 0, 0.354, 0.0029], ["Se", "4a", 0, 0.4764, 0.6967]], "relaxed_in": "r²SCAN+rVV10", "starting_structure": "a calculated one from the Alexandria database"}, "values": {"band_gap_eV": 0.0}, "ground_state": {"method": "r²SCAN+rVV10", "program": "dft", "energy_above_hull_meV_per_atom": 101, "band_gap_eV": 0.0, "band_gap_with_spin_orbit_eV": 0.0, "magnetic_order": "ferromagnetic"}, "notes_on_the_results": {"notes": ["It isn't counted as a half-metal in HSE06: the minority spin has a gap of 1.30 eV, but the Fermi level lies at or beyond its lower edge."]}, "run_times": {"this_property": ["HSE06 single point with band energies, 2 runs (18 atoms, 60 k-points, bands at 10 k-points, spin-polarised): 3.2 to 3.6 min each on 32 vCPUs (AMD EPYC).", "PBEsol+U single point, 2 runs (18 atoms, 10 k-points, spin-polarised): 24 to 25 s each on 4 vCPUs (AMD EPYC).", "PBEsol+U search for the lowest filling of the orbitals (18 atoms, 10 k-points, spin-polarised, light settings): 94 s on 4 vCPUs (AMD EPYC).", "Together these used 3.8 vCPU-hours."]}}